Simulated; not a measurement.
{"formula": "K2Fe(AsO4)2", "space_group": "P-3", "property": "Bader charges", "method": {"name": "r²SCAN+U (U = 2.5 eV on Fe), with Bader's analysis of the density", "program": "our DFT code", "known_error": "In our tests on over 100 crystals, our DFT code's and VASP's mean charges of an element differed by 0.01 e in the median, and by about 0.3 e at most, in perchlorates, where our DFT code's match a calculation with all the electrons."}, "notes": ["Sites are numbered by element in the order of the structure's list, and are given only where an element's atoms differ by 0.05 e or more.", "A range is over the atoms of one site, which the magnetic order or its distortion makes unlike.", "A Bader charge is not an oxidation state: in a salt it's usually smaller, and in an alloy it also counts how the atoms share the space.", "Our own script averages the atoms' charges, and gives any maximum of the density on a bond between two like atoms of a non-metal or metalloid to those atoms.", "The remaining notes are on the crystal's structure and ground state.", "In our tests on oxides, the gap in r²SCAN with a U missed measured ones by 0.5 eV on average, and was about as often too wide as too narrow.", "r²SCAN+U can choose the wrong magnetic order, or give one to a crystal that really has none."], "caution": "The crystal's structure or ground state is in some doubt; see the notes after the results.", "values": {"mean_charges_e": {"K": 0.88, "Fe": 2.07, "As": 2.8, "O": -1.18}, "charges_of_unlike_sites_e": {"O1": -1.26, "O2": {"from": -1.2, "to": -1.13}}, "mean_basin_volumes_Å3": {"K": 20.1, "Fe": 6.9, "As": 7.7, "O": 15.7}}, "structure": {"cell": {"a": 5.046, "c": 9.201}, "sites": [["K", "2d", "1/3", "2/3", 0.3562], ["Fe", "1a", 0, 0, 0], ["As", "2d", "1/3", "2/3", 0.8245], ["O", "2d", "1/3", "2/3", 0.6431], ["O", "6g", 0.0294, 0.3264, 0.8767]], "relaxed_in": "r²SCAN+U (U = 2.5 eV on Fe)", "starting_structure": "a calculated one, made by putting other elements into a structure from the Materials Project or the Crystallography Open Database and relaxing it with the learned potential PET-OMat"}, "ground_state": {"method": "r²SCAN+U", "program": "our DFT code", "energy_above_hull_meV_per_atom": 83, "magnetic_order": "antiferromagnetic"}, "notes_on_the_results": {"notes": ["The basins leave out 7% of the cell, where the density is under 0.001 electrons per bohr³.", "The remaining notes are on the crystal's structure and ground state.", "A distortion to a lower symmetry strains the crystal by up to 2.5% and shifts atoms by up to 0.09 Å, which is averaged out in the structure that is given."]}, "run_times": {"this_property": ["Our DFT code, r²SCAN+U single point with Bader charges (26 atoms, 112 k-points, spin-polarised): 60 s on 16 vCPUs (Intel Xeon)."]}}